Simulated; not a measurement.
{"formula": "BiP3O9", "space_group": "C222_1", "property": "dielectric response", "method": {"name": "r²SCAN perturbation theory, at 0 K", "program": "dft", "known_error": "In our tests of r²SCAN on salts of Pb or Bi, without spin–orbit coupling, the static permittivity was typically 17% from the measured one and up to 68% (12 crystals), and no electronic permittivity under 10 was compared with a measurement."}, "notes": ["The indices and the reflectance, at normal incidence, hold well below the gap and above the vibrations, and the polarisability is by Clausius and Mossotti's relation. A single permittivity is a mean over directions, and the single index and the reflectance follow from the mean electronic permittivity. The principal indices are listed lowest first, and the birefringence is their spread.", "Tensors have x along a and y in the plane of a and b, and a Born tensor is that of the atom at its site's listed position, with a row for each direction of the field. An element's sites are numbered in the structure's order.", "The listed frequencies are harmonic, at Γ and transverse, with each degenerate set given once. Stability away from Γ wasn't calculated.", "The static permittivity is for a cell that keeps its shape, so it leaves out any part from a piezoelectric strain.", "The remaining notes are on the crystal's structure and ground state.", "With spin–orbit coupling a gap in r²SCAN is usually too narrow, so it needn't be nearer the real one than the gap without."], "caution": "Some of these results are doubtful; see the notes after them.", "structure": {"cell": {"a": 8.614, "b": 11.151, "c": 7.241}, "sites": [["Bi", "4a", 0.1401, 0, 0], ["P", "4a", 0.7451, 0, 0], ["P", "8c", 0.0101, 0.3246, 0.4542], ["O", "4b", 0, 0.378, 0.25], ["O", "8c", 0.0181, 0.1942, 0.041], ["O", "8c", 0.1336, 0.3914, 0.9511], ["O", "8c", 0.1562, 0.3713, 0.5387], ["O", "8c", 0.1616, 0.0238, 0.6711]], "relaxed_in": "r²SCAN", "starting_structure": "a calculated one from the Alexandria database"}, "values": {"static_permittivity": 13.2, "electronic_permittivity": 3.0, "ionic_permittivity": 10.2, "refractive_index": 1.73, "principal_refractive_indices": [1.715, 1.731, 1.749], "birefringence": 0.034, "reflectance_below_the_gap": 0.072, "electronic_polarisability_Å3_per_formula_unit": 16.6, "static_permittivity_tensor": [[11.4, 0, 0], [0, 10.1, 0], [0, 0, 18.1]], "electronic_permittivity_tensor": [[3.06, 0, 0], [0, 3.0, 0], [0, 0, 2.94]], "born_charges_e": [{"site": "Bi", "mean": 5.03, "tensor": [[5.16, 0, 0], [0, 5.16, 0.42], [0, -0.03, 4.78]]}, {"site": "P1", "mean": 3.89, "tensor": [[4.36, 0, 0], [0, 3.51, 0.34], [0, -0.78, 3.79]]}, {"site": "P2", "mean": 3.84, "tensor": [[3.91, 0.15, 0.21], [0.03, 4.06, 0.71], [0.12, -0.32, 3.56]]}, {"site": "O1", "mean": -1.8, "tensor": [[-0.96, 0, -0.02], [0, -1.27, 0], [-0.13, 0, -3.17]]}, {"site": "O2", "mean": -1.77, "tensor": [[-1.28, 0.74, 0.01], [0.63, -3.13, -0.09], [0.06, -0.31, -0.92]]}, {"site": "O3", "mean": -1.8, "tensor": [[-2.33, -1.14, 0.2], [-1.1, -1.97, 0.15], [0.28, 0.25, -1.09]]}, {"site": "O4", "mean": -1.86, "tensor": [[-2.75, -1.04, -0.39], [-1.11, -1.76, -0.24], [-0.34, -0.14, -1.06]]}, {"site": "O5", "mean": -1.97, "tensor": [[-1.82, 0.03, 0.47], [0, -0.9, 0.03], [0.53, -0.2, -3.2]]}], "infrared_active_frequencies_cm-1": [22, 39, 42, 75, 76, 77, 98, 110, 112, 120, 136, 145, 149, 151, 153, 188, 201, 256, 262, 264, 281, 326, 326, 333, 348, 358, 376, 398, 442, 450, 453, 461, 479, 482, 514, 523, 550, 554, 567, 674, 705, 765, 814, 936, 985, 986, 1041, 1070, 1098, 1111, 1138, 1143, 1147, 1156, 1238, 1238, 1250], "permittivity_that_each_adds": [0.01, 0.38, 0.41, 0.0, 2.01, 0.01, 1.01, 0.2, 1.48, 0.31, 1.5, 0.54, 0.04, 0.3, 0.01, 0.0, 0.45, 0.03, 0.0, 0.01, 0.0, 0.0, 0.0, 0.06, 0.0, 0.0, 0.0, 0.0, 0.09, 0.0, 0.19, 0.1, 0.05, 0.05, 0.07, 0.0, 0.02, 0.01, 0.04, 0.0, 0.0, 0.04, 0.01, 0.06, 0.05, 0.09, 0.04, 0.0, 0.11, 0.0, 0.04, 0.0, 0.11, 0.0, 0.0, 0.05, 0.14], "other_optical_frequencies_cm-1": [70, 112, 155, 198, 232, 280, 336, 347, 426, 466, 515, 550, 679, 750, 1036, 1080, 1170, 1259], "highest_polar_longitudinal_frequency_cm-1": 1352}, "ground_state": {"method": "r²SCAN", "program": "dft", "energy_above_hull_meV_per_atom": 6, "magnetic_order": "none"}, "notes_on_the_results": {"notes": ["Of the 10.2 that the ions add to the mean permittivity, 2.01 comes from the vibration at 76 cm⁻¹ (kinetic energy 44% Bi, 42% O and 13% P), 1.50 from that at 136 cm⁻¹ (60% O, 25% Bi and 15% P) and 1.48 from that at 112 cm⁻¹ (46% O, 41% Bi and 14% P). The lowest vibration that adds 0.1 or more is at 39 cm⁻¹ (59% O and 38% Bi), and adds 0.38. The polar vibrations' mean frequency, weighted by what each adds and taken over inverse squares, is 91 cm⁻¹.", "The lowest optical vibration's kinetic energy is 91% O, and the highest one's 57% O and 43% P.", "The lowest vibration at Γ, at 22 cm⁻¹, is too near zero to tell whether the crystal would distort.", "The stiffness against its softest strain is too small, or too uncertain, to tell whether the structure is mechanically stable.", "The remaining notes are on the crystal's structure and ground state.", "The crystal lies 6 meV per atom above another structure of this formula, a measured one (COD 2106720) in space group P2_1/c.", "Without spin–orbit coupling, a wide gap in r²SCAN of an oxide of Bi is typically within about 10% of the measured edge of absorption."]}, "run_times": {"this_property": ["r²SCAN DFPT Γ-point phonons, permittivity and Born charges with their ground state (26 atoms, 32 k-points, further k-points of its own for the field's response): 61 s on 16 vCPUs (Intel Xeon)."]}}